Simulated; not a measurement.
{"formula": "BaSrYSbO6", "space_group": "P222", "property": "spin–orbit splittings at the band edges", "method": {"name": "r²SCAN with spin–orbit coupling", "program": "dft", "known_error": "In our tests on 11 semiconductors with no atom heavier than tellurium, r²SCAN's split-off energies were typically 5% under the measured ones (in Carrier and Wei, arXiv:cond-mat/0403409), while its gaps are usually too narrow, and its spin splittings have had only one test against measurement (Sakano et al., arXiv:1205.3005)."}, "notes": ["The bands, and so the gap, were made self-consistent with spin–orbit coupling, with no atom moved.", "The remaining notes are on the crystal's structure and ground state.", "The gap in r²SCAN is typically 20 to 30% too narrow, by our tests."], "caution": "The crystal's structure or ground state is in some doubt; see the notes after the results.", "structure": {"cell": {"a": 8.356, "b": 8.343, "c": 8.365}, "sites": [["Ba", "1a", 0, 0, 0], ["Ba", "1b", 0.5, 0, 0], ["Ba", "1c", 0, 0.5, 0], ["Ba", "1h", 0.5, 0.5, 0.5], ["Sr", "1d", 0, 0, 0.5], ["Sr", "1e", 0.5, 0.5, 0], ["Sr", "1f", 0.5, 0, 0.5], ["Sr", "1g", 0, 0.5, 0.5], ["Y", "4u", 0.2502, 0.2504, 0.7484], ["Sb", "4u", 0.2499, 0.2508, 0.2529], ["O", "4u", 0.0138, 0.2753, 0.2405], ["O", "4u", 0.2313, 0.2794, 0.4872], ["O", "4u", 0.2232, 0.0146, 0.278], ["O", "4u", 0.2622, 0.2293, 0.0154], ["O", "4u", 0.2816, 0.4857, 0.225], ["O", "4u", 0.4855, 0.2208, 0.2725]], "relaxed_in": "r²SCAN", "starting_structure": "a calculated one from the Materials Project"}, "values": {"r²SCAN_gap_without_the_coupling_eV": 4.65, "r²SCAN_gap_with_the_coupling_eV": 4.65, "valence_top_at": "Γ", "conduction_bottom_at": "Γ", "valence_spin_splitting_meV": 0, "valence_spin_splitting_coefficient_α_eV_Å": "under 0.05", "conduction_spin_splitting_meV": 0, "conduction_spin_splitting_coefficient_α_eV_Å": "under 0.05"}, "ground_state": {"method": "r²SCAN", "program": "dft", "energy_above_hull_meV_per_atom": 15, "magnetic_order": "none"}, "notes_on_the_results": {"notes": ["Without the coupling, neither edge is a threefold level that lies clear of the other bands, so no split-off energy is given.", "Spins at the valence edge: the band's two branches lie within 1 meV of each other. Near Γ they have no splitting that is linear in k, or one with a coefficient under 0.05 eV Å. The fit gives about 0.005, which is too small to be resolved here.", "Spins at the conduction edge: the band's two branches lie within 1 meV of each other. Near Γ they have no splitting that is linear in k, or one with a coefficient under 0.05 eV Å.", "The remaining notes are on the crystal's structure and ground state.", "Learned potentials relaxed some other structures of this formula and put them higher, and DFT didn't calculate them, so one may still be lower."]}, "run_times": {"this_property": ["r²SCAN+SOC single point with band energies (40 atoms, 3×3×3 k-mesh, with a search for the band edges over many further k-points): 4.7 min on 16 vCPUs (AMD EPYC)."]}}